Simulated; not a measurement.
{"formula": "Ba2PdCu3", "space_group": "Fmmm", "property": "orbital make-up of the electronic states", "method": {"name": "r²SCAN, with Löwdin's projections of the states", "program": "our DFT code", "known_error": "In our tests on 61 crystals, our DFT code and VASP agreed within 0.05 eV on a centre and 1 point on a share nine times in ten, but another choice of orbitals often changes a share by 10 to 60% of itself, and typically moves a centre by 0.1 eV, or by 0.3 for an early metal's d and 0.7 for a metal's p."}, "notes": ["Our DFT code projects the states on free atoms' orbitals, made orthogonal by Löwdin's method, and our own script averages over energy, so counts and shares are approximate.", "A shell's centre is the mean energy of the middle 80% of its filled states, over all its element's atoms, and its marks are the means around their 10% and 90% points. Its count includes its share of the bonds, so a formally empty shell has one too.", "Energies are from the Fermi level, and states are counted down to −12 eV, or −17 for Ba 5p. A shell may have gaps between its marks, so its centre is a mean and needn't be a level. Weight in a distant band can pull a mark far out, and the centre too.", "Densities of states are of both spins, and are converged to about 5%, except beside narrow peaks and in dips. Those at the Fermi level are averaged over about 0.1 eV, so beside a steep edge they take in its tail.", "The empty d shell of Ba is projected on for the shares, and not for the counts.", "The d shell of Ba is wide enough to take in part of the neighbours' states, so its weight at the Fermi level can be too high.", "These states are calculated without spin–orbit coupling, which would split Ba 5p."], "caution": "Some of these results are doubtful; see the notes after them.", "structure": {"cell": {"a": 8.751, "b": 8.958, "c": 15.157}, "sites": [["Ba", "8f", 0.25, 0.25, 0.25], ["Ba", "8h", 0, 0.2468, 0], ["Pd", "8i", 0, 0, 0.1662], ["Cu", "8i", 0, 0, 0.3365], ["Cu", "16n", 0.2444, 0, 0.4183]], "relaxed_in": "r²SCAN", "starting_structure": "a calculated one from the Alexandria database"}, "values": {"filled_shells": {"Ba 5p": {"electrons_per_atom": 6.0, "centre_eV": -13.67, "lower_mark_eV": -13.9, "upper_mark_eV": -13.5}, "Pd 4d": {"electrons_per_atom": 9.7, "centre_eV": -2.64, "lower_mark_eV": -3.6, "upper_mark_eV": -1.7}, "Cu 3d": {"electrons_per_atom": 9.9, "centre_eV": -2.69, "lower_mark_eV": -3.4, "upper_mark_eV": -1.9}}, "states_at_the_fermi_level_per_eV_per_atom": 0.39, "mean_states_per_eV_per_atom_in_ranges_from_the_fermi_level": {"−1.5 to 0 eV": 0.4, "−0.3 to 0 eV": 0.39, "0 to 0.3 eV": 0.3, "0 to 1.5 eV": 0.55}, "shares_at_the_fermi_level_percent": {"Ba 5d": 42, "Cu 3d": 10, "Pd 4d": 7, "the rest": 41}, "states_at_the_fermi_level_per_eV_per_atom_of_its_element": {"Ba 5d": 0.49, "Pd 4d": 0.16, "Cu 3d": 0.08}}, "ground_state": {"method": "r²SCAN", "program": "our DFT code", "energy_above_hull_meV_per_atom": 57, "magnetic_order": "none"}, "notes_on_the_results": {"notes": ["Within 1.5 eV of the Fermi level the density of states, per eV and atom and averaged over about 0.1 eV, is highest (0.98) at the upper end of that range. Within 1.5 eV of the Fermi level it is lowest (0.26) at +0.25 eV.", "The rest of the states lies in shells that aren't named, such as most elements' outer s, or in no orbital, as between the atoms. At the Fermi level it is so large that the named shells are a poor description. Most metals' empty p shells aren't projected on, so their neighbours' counts and shares take in part of that weight."]}, "run_times": {"this_property": ["Our DFT code, r²SCAN single point with density of states, 2 runs (12 atoms, 6×6×6 k-mesh, 12×12×12 k-mesh for the density of states): 41 to 86 s each on 16 vCPUs.", "Of these, the runs added for the analysis of the shells (methods run: r²SCAN) used 23 vCPU-minutes.", "Of these, the runs added for the analysis of the Fermi level (methods run: r²SCAN) used 11 vCPU-minutes.", "A calculation may also rest on runs that weren't added for it."]}}